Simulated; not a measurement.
{"formula": "Rb2Pd3S4", "space_group": "Fddd", "property": "phonon spectrum", "method": {"name": "harmonic phonons by finite displacements in r²SCAN", "program": "The DFT code for the forces and phonopy 4.13 for the interpolation, with our own scripts for the force constants and sums", "known_error": "In our tests of r²SCAN on insulators without moments, the highest optical frequency at Γ, without any longitudinal shift, was typically 1.3% from the measured one (91 crystals) and the entropy at 298 K 1.2% (62), with nine in ten within about 6 and 4%, but one soft polar mode was 30% too low."}, "notes": ["The force constants are from frozen waves at 5 distinct wavevectors, on a superlattice that is at least 12 Å across.", "The LO–TO splitting is from Born charges and ε∞ found by perturbation theory with r²SCAN.", "The sums over the modes are given whether or not the crystal survives to each temperature, and leave out anharmonicity and thermal expansion.", "An instability between the calculated wavevectors could be missed, as could a weak one to a uniform strain.", "The Debye temperature is that of a Debye spectrum with the same mean frequency, and can lie far from the usual one, which rests on the sound waves.", "The dispersion's lines are in the reciprocal axes of the conventional cell, and run from Γ up to the wave that doubles the primitive cell. A point with * is interpolated, which is least sure for the lowest branches, and can make a real mode imaginary. At ζ = 0 the longitudinal modes have their shift for that direction.", "Wavevectors q are in the reciprocal axes of the conventional cell. After ≡ comes the shortest equivalent one.", "The remaining notes are on the crystal's structure and ground state.", "The gap in r²SCAN is typically 20 to 30% too narrow, by our tests."], "structure": {"origin_choice": 2, "cell": {"a": 6.156, "b": 10.805, "c": 27.037}, "sites": [["Rb", "16g", 0.125, 0.125, 0.5459], ["Pd", "8a", 0.125, 0.125, 0.125], ["Pd", "16g", 0.125, 0.125, 0.3745], ["S", "32h", 0.1215, 0.2909, 0.0682]], "relaxed_in": "r²SCAN", "starting_structure": "a calculated one from the Materials Project"}, "values": {"has_imaginary_modes": false, "highest_frequency_cm-1": 356, "optical_frequencies_at_gamma_cm-1": [22, 23, 42, 52, 53, 56, 57, 63, 65, 68, 68, 74, 74, 76, 80, 89, 89, 128, 128, 129, 129, 148, 148, 148, 148, 194, 195, 238, 238, 238, 239, 252, 252, 254, 255, 275, 275, 276, 277, 282, 282, 288, 293, 293, 294, 295, 300, 312, 316, 355, 356], "frequencies_at_zone_boundary_cm-1": {"q = (0, 0, 1)": [15, 15, 16, 16, 28, 28, 52, 52, 58, 58, 65, 65, 71, 71, 74, 74, 82, 82, 89, 89, 128, 128, 129, 129, 148, 148, 148, 148, 195, 195, 238, 238, 239, 239, 252, 252, 255, 255, 275, 275, 276, 276, 282, 282, 294, 294, 294, 294, 300, 300, 314, 314, 356, 356], "q = (1/2, 1/2, 1/2)": [41, 42, 50, 50, 52, 52, 53, 56, 56, 59, 62, 68, 70, 71, 74, 75, 76, 80, 109, 109, 109, 110, 113, 114, 115, 115, 119, 120, 172, 172, 244, 244, 250, 251, 252, 253, 254, 255, 286, 287, 290, 290, 291, 292, 293, 293, 295, 298, 299, 300, 329, 329, 340, 341], "q = (0, 1, 0)": [43, 43, 49, 49, 54, 54, 55, 55, 58, 58, 59, 59, 73, 73, 77, 77, 77, 77, 108, 108, 110, 110, 113, 113, 114, 114, 120, 120, 171, 171, 244, 244, 249, 249, 251, 251, 255, 255, 287, 287, 288, 288, 293, 293, 294, 294, 295, 295, 301, 301, 328, 328, 341, 341], "q = (1, 0, 0) ≡ (0, 1, 1)": [44, 44, 50, 50, 52, 52, 55, 55, 57, 57, 60, 60, 74, 74, 76, 76, 77, 77, 108, 108, 110, 110, 113, 113, 114, 114, 120, 120, 171, 171, 244, 244, 249, 249, 251, 251, 255, 255, 287, 287, 288, 288, 293, 293, 293, 293, 295, 295, 301, 301, 328, 328, 341, 341]}, "dispersion_cm-1": {"(ζ, 0, 0)": {"ζ = 0": [0, 0, 0, 22, 23, 42, 52, 53, 56, 57, 63, 65, 68, 73, 74, 76, 80, 81, 89, 89, 128, 128, 129, 129, 148, 148, 148, 148, 194, 195, 238, 238, 238, 239, 252, 252, 254, 255, 275, 275, 275, 277, 282, 282, 288, 293, 294, 295, 300, 302, 312, 316, 355, 356], "ζ = 1/2*": [40, 45, 46, 48, 53, 53, 53, 57, 58, 61, 64, 64, 69, 73, 74, 74, 81, 84, 85, 87, 111, 111, 111, 112, 118, 120, 140, 141, 164, 165, 245, 246, 246, 247, 253, 253, 255, 256, 289, 289, 289, 290, 291, 291, 292, 294, 295, 297, 297, 301, 328, 329, 339, 343], "ζ = 1": [44, 44, 50, 50, 52, 52, 55, 55, 57, 57, 60, 60, 74, 74, 76, 76, 77, 77, 108, 108, 110, 110, 113, 113, 114, 114, 120, 120, 171, 171, 244, 244, 249, 249, 251, 251, 255, 255, 287, 287, 288, 288, 293, 293, 293, 293, 295, 295, 301, 301, 328, 328, 341, 341]}, "(0, ζ, 0)": {"ζ = 0": [0, 0, 0, 22, 23, 42, 52, 53, 56, 57, 65, 68, 68, 73, 74, 76, 76, 80, 89, 89, 128, 128, 129, 129, 148, 148, 148, 148, 194, 195, 238, 238, 238, 239, 252, 252, 254, 255, 275, 275, 275, 277, 282, 282, 288, 293, 294, 295, 300, 302, 312, 316, 355, 356], "ζ = 1/2*": [21, 26, 31, 33, 49, 50, 53, 55, 56, 57, 61, 64, 70, 70, 72, 74, 80, 82, 94, 94, 110, 110, 123, 124, 136, 136, 142, 142, 180, 182, 241, 242, 243, 244, 252, 252, 254, 256, 281, 281, 286, 286, 286, 287, 290, 293, 295, 297, 298, 302, 317, 320, 349, 352], "ζ = 1": [43, 43, 49, 49, 54, 54, 55, 55, 58, 58, 59, 59, 73, 73, 77, 77, 77, 77, 108, 108, 110, 110, 113, 113, 114, 114, 120, 120, 171, 171, 244, 244, 249, 249, 251, 251, 255, 255, 287, 287, 288, 288, 293, 293, 294, 294, 295, 295, 301, 301, 328, 328, 341, 341]}, "(0, 0, ζ)": {"ζ = 0": [0, 0, 0, 22, 23, 42, 52, 53, 56, 57, 63, 68, 68, 73, 74, 76, 80, 83, 89, 89, 128, 128, 129, 129, 148, 148, 148, 148, 194, 195, 238, 238, 238, 239, 252, 252, 254, 255, 275, 275, 276, 277, 282, 282, 293, 293, 294, 295, 299, 300, 312, 316, 355, 356], "ζ = 1/2*": [8, 8, 15, 20, 21, 38, 51, 54, 55, 60, 62, 67, 69, 74, 74, 74, 81, 83, 89, 89, 127, 128, 129, 129, 148, 148, 148, 148, 194, 195, 238, 238, 238, 239, 252, 252, 254, 255, 275, 275, 276, 277, 282, 282, 293, 293, 294, 295, 299, 300, 313, 315, 355, 356], "ζ = 1": [15, 15, 16, 16, 28, 28, 52, 52, 58, 58, 65, 65, 71, 71, 74, 74, 82, 82, 89, 89, 128, 128, 129, 129, 148, 148, 148, 148, 195, 195, 238, 238, 239, 239, 252, 252, 255, 255, 275, 275, 276, 276, 282, 282, 294, 294, 294, 294, 300, 300, 314, 314, 356, 356]}}, "density_of_states": {"bin_width_cm-1": 20, "percent_of_modes": [1, 4, 13, 14, 6, 6, 6, 3, 3, 1, 0, 1, 14, 1, 19, 3, 3, 3]}, "mean_frequency_cm-1": 174, "mean_frequency_by_element_cm-1": {"Rb": 62, "Pd": 149, "S": 249}, "debye_temperature_of_the_mean_frequency_K": 334, "widest_gap_cm-1": 43, "branch_groups": [{"branches": 30, "range_cm-1": [0, 195], "kinetic_energy_percent": {"Pd": 45, "Rb": 40, "S": 15}}, {"branches": 8, "range_cm-1": [238, 257], "kinetic_energy_percent": {"S": 80, "Pd": 20}}, {"branches": 12, "range_cm-1": [275, 302], "kinetic_energy_percent": {"S": 78, "Pd": 22}}, {"branches": 4, "range_cm-1": [312, 356], "kinetic_energy_percent": {"S": 88, "Pd": 12}}], "zero_point_energy_meV_per_atom": 32.4, "vibrational_free_energy_meV_per_atom": {"50 K": 31, "100 K": 26, "200 K": 4, "298 K": -29, "600 K": -171, "1000 K": -419}, "vibrational_entropy_J_per_K_mol_atoms": {"50 K": 6.3, "100 K": 14.5, "200 K": 27.4, "298 K": 36.3, "600 K": 53.0, "1000 K": 65.6}, "isochoric_heat_capacity_J_per_K_mol_atoms": {"50 K": 8.9, "100 K": 15.3, "200 K": 21.3, "298 K": 23.1, "600 K": 24.5, "1000 K": 24.8}, "isochoric_specific_heat_at_298_K_J_per_g_K": 0.336, "mean_on_site_force_constant_N_per_m": {"Rb": 20, "Pd": 187, "S": 130}, "rms_displacement_along_one_axis_at_298_K_Å": {"Rb": 0.176, "Pd": 0.126, "S": 0.137}, "rms_displacement_along_one_axis_at_0_K_Å": {"Rb": 0.059, "Pd": 0.041, "S": 0.054}, "rms_displacement_by_axis_at_298_K_Å": {"Rb": {"a": 0.179, "b": 0.177, "c": 0.17}, "Pd": {"a": 0.113, "b": 0.118, "c": 0.146}, "S": {"a": 0.131, "b": 0.135, "c": 0.145}}}, "ground_state": {"method": "r²SCAN", "program": "dft", "energy_above_hull_meV_per_atom": 0, "magnetic_order": "none"}, "notes_on_the_results": {"notes": ["The optical frequencies at Γ are without the shift of the longitudinal modes, which takes none above the highest.", "The zone's boundary is listed only where a wave doubles the cell. The softest mode there has 51% of its kinetic energy on Pd, 29% on Rb and 20% on S, and moves the atoms mostly along a."]}, "run_times": {"this_property": ["r²SCAN single point (18 atoms, 72 k-points): 28 s on 4 vCPUs (AMD EPYC).", "r²SCAN single point, 65 runs: from 11 s (18 atoms, 72 k-points) to 51 s (36 atoms, 36 k-points) on 16 vCPUs (AMD EPYC), summing to 38 min.", "r²SCAN DFPT permittivity and Born charges with their ground state (18 atoms, 36 k-points, further k-points of its own for the field's response): 35 s on 16 vCPUs (AMD EPYC).", "phonopy, phonon spectrum and thermal properties from given force constants (18 atoms): 4 s on 4 vCPUs (AMD EPYC).", "phonopy, phonon density of states from given force constants (18 atoms): 2 s on 4 vCPUs (AMD EPYC).", "phonopy, phonon dispersion from given force constants (18 atoms): 1 s on 4 vCPUs (AMD EPYC).", "Together these used 10 vCPU-hours."]}}